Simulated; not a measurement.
{"conductor": "W (bcc)", "boundary": "Σ51 (551)[1-10] symmetric tilt boundary", "disorientation_deg": 16.1, "series": ["The resistance of grain boundaries in W (bcc): symmetric tilt about [1-10]", "The resistance of the Σ51 (551)[1-10] symmetric tilt boundary in cubic conductors"], "method": "Landauer transmission at zero bias between two semi-infinite perfect crystals, from plane-wave PAW DFT in our DFT code, in r²SCAN, PBEsol, LAK (the meta-GGA of Lebeda, Aschebrock and Kümmel) and PBEsol+SOC (with spin–orbit coupling), all on one structure. The junction's potential comes from a slab of 246 atoms, with about 15 Å or more of each crystal, k-points that span 38 Å or more, a Gaussian smearing of 0.1 eV and no search for lower electronic states. Each crystal's potential comes from a bulk run of its own. The plane waves fade out smoothly around 330 eV in r²SCAN, 330 eV in PBEsol, 570 eV in LAK and 330 eV in PBEsol+SOC. The conductance per area, G, is averaged over the electrons' energies at 300 K, with the atoms at rest, and is summed over 479 inequivalent k-points in r²SCAN, which the program refined. With G₁ and G₂ the perfect crystals' ballistic conductances, the specific resistance is 1/G − (1/G₁ + 1/G₂)/2, a formula that takes the arriving electrons' directions to be randomised. 1 fΩ m² is 10⁻¹⁵ Ω m². In r²SCAN, PBEsol, LAK and PBEsol+SOC we left out the program's second self-consistent run, at 300 K and on refined k-points.", "structure_found_by": "The clean boundary is flat, ordered and at 0 K. 3,964 trials on interatomic potentials, ranked by the learned potential PET-MAD, proposed its forms. r²SCAN relaxed the best in a periodic bicrystal, whose boundaries are about 13 Å apart, and this is the lowest that ended soundly, or the simplest that ties with it. It was then set between two perfect crystals at r²SCAN's lattice, which were held at the offset of that bicrystal's grains, and r²SCAN relaxed the 25 Å between them again, in a slab with about 7 Å or more of each.", "tests": "On 15 ordered grain boundaries in 11 conductors, 25 Å of each crystal in the slab changed the resistance by at most 0.5%. Relaxing a region about 10 Å thicker around each of those boundaries changed its resistance by at most 2%. As a second code, SIESTA with TBtrans repeated 200 of our smaller ordered boundaries in PBEsol, on the same structures and by the same formula. Of those, 95 had a guest, and 183 were drawn at random. It gave no result on 2 more. Our DFT code's whole resistance differed from SIESTA's by a median 1.3%, and by at most 20%.", "lab_check": "This method missed its lab check. As a share of what measured polycrystals show for each boundary crossed, which is itself uncertain by up to twofold, the median resistance of clean coincidence boundaries was about 90% in Al, 20% in Cu and 20% in Ni. Against less certain measurements it was about 50% in Au and 80% in Mo. Aluminium's coherent twin resisted 9 times as much as in its one measurement, in each of two programs. Earlier studies by this method missed too, as real boundaries in bulk metals resisted more than the calculated ones.", "results": {"r²SCAN": {"specific_resistance_fOhm_m2": 1.22, "conductance_per_fOhm_m2": 0.408, "perfect_crystal's_ballistic_conductance_per_fOhm_m2": 0.811, "percent_of_channels_reflected": 49.7, "program's_estimate_of_the_k_sum's_error_in_the_conductance_percent": 0.8}, "PBEsol": {"specific_resistance_fOhm_m2": 1.09, "conductance_per_fOhm_m2": 0.4532, "perfect_crystal's_ballistic_conductance_per_fOhm_m2": 0.892, "percent_of_channels_reflected": 49.2, "program's_estimate_of_the_k_sum's_error_in_the_conductance_percent": 0.8}, "LAK": {"specific_resistance_fOhm_m2": 1.52, "conductance_per_fOhm_m2": 0.3396, "perfect_crystal's_ballistic_conductance_per_fOhm_m2": 0.704, "percent_of_channels_reflected": 51.8, "program's_estimate_of_the_k_sum's_error_in_the_conductance_percent": 0.9}, "PBEsol+SOC": {"specific_resistance_fOhm_m2": 1.28, "conductance_per_fOhm_m2": 0.3859, "perfect_crystal's_ballistic_conductance_per_fOhm_m2": 0.76, "percent_of_channels_reflected": 49.2, "program's_estimate_of_the_k_sum's_error_in_the_conductance_percent": 0.9}}, "range_across_methods_as_percent_of_their_mean": 34.4, "resistivity_that_one_such_boundary_across_a_line_every_10_nm_would_add_uOhm_cm": {"r²SCAN": 12.2, "PBEsol": 10.9, "LAK": 15.2, "PBEsol+SOC": 12.8}, "copper_calculated_likewise": {"boundary": "Σ5 (210)[001] symmetric tilt boundary", "specific_resistance_fOhm_m2": {"r²SCAN": 0.142, "PBEsol": 0.14, "LAK": 0.146}, "this_boundary's_over_that": {"r²SCAN": 8.6, "PBEsol": 7.8, "LAK": 10}}, "the_boundary": {"about": "In r²SCAN, for the clean boundary in the periodic bicrystal. A bond joins atoms within 3.83 Å. An atom is disturbed if its neighbours lie, as a root mean square, over a tenth of the shortest bond from their places in either grain. The grains are distorted even in their middles, so the bicrystal's two boundaries interact. ", "lattice_constants_A": [3.169, 3.169, 3.169], "energy_J_m2": 2.351, "excess_volume_A3_per_A2": 0.25, "repeat's_area_A2": 71.7, "the_boundary's_plane_is": "no mirror or glide plane", "disturbed_atoms_per_nm2": 25.1, "net_bonds_missing_per_nm2": 8.4, "shortest_distances_A": {"bicrystal": {"W–W": 2.44}, "bulk": {"W–W": 2.74}}}, "its_electrons": {"method": "r²SCAN", "percent_reflected_at_0.15_eV_below_the_Fermi_level_at_it_and_0.15_eV_above": [47, 50, 54], "least_and_most_Bader_charge_e": {"between_the_crystals": {"W": [-0.17, 0.13]}, "in_the_lower_crystal": {"W": 0.02}}}, "structure": {"repeat_in_the_plane_A": [[4.4816, 0.0, 0.0], [2.2408, 16.0026, 0.0]], "lower_crystal": {"fills_the_heights_below_A": 0.378, "vectors_A": [[-4.4816, 0.0, 0.0], [-2.2408, -16.0026, 0.0], [-2.2408, -1.5689, 0.2219]], "atoms_A": [["W", 5.602, 10.759, 6.257]]}, "atoms_between_A": [["W", 3.361, 3.553, 0.486], ["W", 1.12, 1.986, 0.702], ["W", 3.361, 0.416, 0.916], ["W", 3.361, 14.845, 1.135], ["W", 5.602, 13.271, 1.361], ["W", 3.361, 11.697, 1.589], ["W", 5.602, 10.128, 1.822], ["W", 3.361, 8.563, 2.054], ["W", 1.12, 7.005, 2.281], ["W", 3.361, 5.446, 2.502], ["W", 1.12, 3.884, 2.711], ["W", 3.361, 2.316, 2.916], ["W", 1.12, 0.741, 3.121], ["W", 5.602, 15.161, 3.332], ["W", 3.361, 13.576, 3.56], ["W", 5.602, 11.997, 3.795], ["W", 3.361, 10.425, 4.047], ["W", 5.602, 8.867, 4.294], ["W", 3.361, 7.311, 4.534], ["W", 1.12, 5.76, 4.754], ["W", 3.361, 4.205, 4.95], ["W", 1.12, 2.642, 5.132], ["W", 3.361, 1.066, 5.314], ["W", 3.361, 15.476, 5.515], ["W", 5.602, 13.889, 5.736], ["W", 3.361, 12.312, 5.992], ["W", 5.602, 10.736, 6.261], ["W", 3.361, 9.183, 6.531], ["W", 1.12, 7.623, 6.797], ["W", 3.361, 6.075, 7.03], ["W", 1.12, 4.518, 7.204], ["W", 3.361, 2.958, 7.354], ["W", 1.12, 1.374, 7.504], ["W", 5.602, 15.793, 7.657], ["W", 3.361, 14.202, 7.909], ["W", 5.602, 12.632, 8.175], ["W", 3.361, 11.104, 8.469], ["W", 5.602, 9.504, 8.77], ["W", 3.361, 7.922, 9.059], ["W", 1.12, 6.362, 9.348], ["W", 3.361, 4.794, 9.499], ["W", 1.12, 3.217, 9.589], ["W", 3.361, 1.635, 9.662], ["W", 1.12, 0.028, 9.827], ["W", 5.602, 14.481, 10.001], ["W", 3.361, 13.097, 10.514], ["W", 5.602, 11.574, 10.679], ["W", 3.361, 10.02, 10.847], ["W", 5.602, 8.239, 11.281], ["W", 3.361, 6.567, 11.708], ["W", 1.12, 1.698, 11.821], ["W", 3.361, 3.282, 11.834], ["W", 1.12, 4.884, 11.831], ["W", 3.361, 0.097, 11.862], ["W", 3.361, 12.103, 13.007], ["W", 5.602, 13.698, 13.069], ["W", 5.602, 10.488, 13.029], ["W", 3.361, 8.918, 13.067], ["W", 3.361, 15.469, 13.496], ["W", 3.361, 1.398, 13.968], ["W", 1.12, 2.927, 14.088], ["W", 3.361, 4.496, 14.204], ["W", 1.12, 5.997, 14.336], ["W", 3.361, 7.356, 14.951], ["W", 5.602, 8.906, 15.093], ["W", 3.361, 10.514, 15.237], ["W", 5.602, 12.083, 15.309], ["W", 3.361, 13.663, 15.453], ["W", 5.602, 15.243, 15.694], ["W", 1.12, 0.845, 15.989], ["W", 3.361, 2.478, 16.29], ["W", 1.12, 4.04, 16.494], ["W", 3.361, 5.544, 16.769], ["W", 1.12, 7.108, 17.033], ["W", 3.361, 8.7, 17.279], ["W", 5.602, 10.276, 17.423], ["W", 3.361, 11.851, 17.577], ["W", 5.602, 13.411, 17.745], ["W", 3.361, 14.969, 17.957], ["W", 3.361, 0.53, 18.211], ["W", 1.12, 2.103, 18.464], ["W", 3.361, 3.666, 18.73], ["W", 1.12, 5.236, 18.971], ["W", 3.361, 6.81, 19.22], ["W", 5.602, 8.392, 19.434], ["W", 3.361, 9.978, 19.629], ["W", 5.602, 11.547, 19.811], ["W", 3.361, 13.107, 20.004], ["W", 5.602, 14.664, 20.213], ["W", 1.12, 0.22, 20.447], ["W", 3.361, 1.78, 20.687], ["W", 1.12, 3.346, 20.932], ["W", 3.361, 4.918, 21.173], ["W", 1.12, 6.494, 21.402], ["W", 3.361, 8.075, 21.625], ["W", 5.602, 9.653, 21.833], ["W", 3.361, 11.225, 22.038], ["W", 5.602, 12.792, 22.247], ["W", 3.361, 14.355, 22.46], ["W", 5.602, 15.917, 22.688], ["W", 1.12, 1.478, 22.916], ["W", 3.361, 3.046, 23.149], ["W", 1.12, 4.617, 23.378], ["W", 3.361, 6.192, 23.605], ["W", 1.12, 7.767, 23.825], ["W", 3.361, 9.338, 24.045], ["W", 5.602, 10.907, 24.262], ["W", 3.361, 12.471, 24.479], ["W", 5.602, 14.035, 24.695], ["W", 3.361, 15.598, 24.917]], "upper_crystal": {"fills_the_heights_above_A": 25.032, "vectors_A": [[4.4816, 0.0, 0.0], [2.2408, 16.0026, 0.0], [2.2408, 1.5689, 0.2219]], "atoms_A": [["W", 1.12, 5.243, 18.93]]}}, "run_times": ["r²SCAN relaxation between two leads, in our DFT code (174 atoms): 27 s on one H100.", "r²SCAN transmission in our DFT code (246 atoms): 514 s on one H100.", "PBEsol transmission in our DFT code (246 atoms): 367 s on one H100.", "LAK transmission in our DFT code, in which at least one calculation stopped for want of memory (246 atoms): 1,310 s on 32 vCPUs (AMD EPYC 9755).", "LAK transmission in our DFT code (246 atoms): 483 s on one H100.", "PBEsol+SOC transmission in our DFT code (246 atoms): 2,434 s on one H100."]}